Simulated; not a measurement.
{"formula": "Zr2CoP", "space_group": "Amm2", "property": "magnetic ground state among collinear orders", "method": {"name": "r²SCAN", "program": "dft", "known_error": "On metals of V to Ni other than oxides and halides in our tests, it told rightly whether a magnet has a net moment or is an antiferromagnet in 82 of 96, made strong magnets' net moments 14% too large on average, and gave moments to 13 of 22 that have no magnetic order. Its competing phases and elements may have used any of our builds. Put on one zero, their energies agreed within 0.13 meV per atom in nine of ten, but about one magnetic run in fifty ended in another state."}, "notes": ["The moments are spins alone, and a site's is that within a sphere whose radius is about 0.4 of its atom's shortest bond.", "A label such as Zr1 counts that element's sites, in the structure's order.", "r²SCAN puts the magnetic metals Cr, Fe and Co too low in energy beside many of their compounds, so one that has been made can seem unstable, most of all where that element is among its competing phases.", "Plain r²SCAN's moments in the antiferromagnetic metals that we tested were about right where the measured ones are large, but 1 to 2 μB too high where those are about 2 μB or less. Plain r²SCAN also gives moments, small or large, to many metals that have no magnetic order."], "caution": "Some of these results are doubtful; see the notes after them.", "structure": {"cell": {"a": 3.704, "b": 3.681, "c": 9.858}, "sites": [["Zr", "2a", 0, 0, 0], ["Zr", "2b", 0.5, 0, 0.2866], ["Co", "2a", 0, 0, 0.7252], ["P", "2b", 0.5, 0, 0.5727]], "relaxed_in": "r²SCAN", "starting_structure": "a calculated one from the Alexandria database"}, "values": {"magnetic_order": "antiferromagnetic", "kind_of_order_is_decided_in_this_method": true, "net_moment_μB_per_formula_unit": 0.0, "site_moments_μB": {"Zr1": [0.09, -0.09], "Co": [1.31, -1.31]}, "list_of_orders": [{"order": "parallel spins", "energy_meV_per_magnetic_atom": 0}, {"order": "spins opposed in all of the Co–Co pairs at 3.64 Å, none at 3.72 Å and half at 5.28 Å", "energy_meV_per_magnetic_atom": 1.1}, {"order": "spins opposed in none of the Co–Co pairs at 3.64 Å, all at 3.72 Å and all at 5.28 Å", "energy_meV_per_magnetic_atom": 1.4}, {"order": "the ground state's order (spins opposed in all of the Co–Co pairs at 3.64 Å, all at 3.72 Å and half at 5.28 Å)", "energy_meV_per_magnetic_atom": 1.6}]}, "ground_state": {"method": "r²SCAN", "program": "dft", "energy_above_hull_meV_per_atom": 22}, "notes_on_the_results": {"notes": ["By their coarse meshes of k-points, the list's energies can be several meV off.", "Another structure of this formula, one from the Materials Project in space group P2_1/m, lies 11 meV per atom below the crystal.", "Spins are opposed in all of the Co–Co pairs at 3.68 Å and in all at 3.70 Å. The spins form alternating (111) layers, 2.5 Å apart.", "This is the lowest state found from eight collinear starts. The list's distances and energies, per Co, are from rougher runs with fewer k-points, on the structure relaxed from parallel spins. With the two compared states relaxed and with the full k-points, this state lies 14.8 meV per Co below parallel spins. The list leaves out further states, from +6.3 up.", "By our own fit to the orders' energies, the couplings compete. So a non-collinear order, which this search leaves out, may be lower.", "This order ends lower than in the list, after a relaxation that strains the crystal by up to 1.2% and shifts atoms by up to 0.05 Å."]}}